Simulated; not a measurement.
{"formula": "Ba2Au7As", "space_group": "P-4m2", "property": "relaxed structure and formation energy", "method": {"name": "r²SCAN", "program": "dft", "known_error": "On alloys and other crystals with few anions or none in our tests, it missed measured formation enthalpies by 0.05 eV per atom and volumes by 1.5% on average. Its competing phases and elements may have used any of our builds. Put on one zero, their energies agreed within 0.13 meV per atom in nine of ten, but about one magnetic run in fifty ended in another state."}, "notes": ["A learned potential took the relaxation's first steps, and DFT finished it. No distortion of lower symmetry was looked for, except any that an order of spins or orbitals brings, so the crystal may be unstable against one.", "The values with spin–orbit coupling rest on a further run, with no atom moved. All the others leave it out.", "The hull is built from a list of measured and predicted phases of these elements, in the same method. Most of those were relaxed by a learned potential and then loosely by DFT, which in a few left the potential's cell as it was.", "In our tests the cohesive energies of 22 transition metals missed by 0.4 eV per atom on average, and a compound carries its elements' errors in proportion.", "The states at the Fermi level are averaged over about 0.1 eV.", "A label such as Au1 counts that element's sites, in the structure's order.", "The formation energy is relative to bcc Ba, fcc Au and black As (not its usual form).", "Our list of phases has no other structure of this formula, so none was compared."], "structure": {"cell": {"a": 4.851, "c": 10.429}, "sites": [["Ba", "2g", 0, 0.5, 0.2457], ["Au", "1a", 0, 0, 0], ["Au", "1b", 0.5, 0.5, 0], ["Au", "1c", 0.5, 0.5, 0.5], ["Au", "2g", 0, 0.5, 0.6074], ["Au", "2g", 0, 0.5, 0.8674], ["As", "1d", 0, 0, 0.5]], "relaxed_in": "r²SCAN", "before_relaxation": {"source": "a calculated one from the Alexandria database", "space_group": "P-4m2", "cell": {"a": 4.933, "c": 10.452}, "sites": [["Ba", "2g", 0, 0.5, 0.2429], ["Au", "1a", 0, 0, 0], ["Au", "1b", 0.5, 0.5, 0], ["Au", "1c", 0.5, 0.5, 0.5], ["Au", "2g", 0, 0.5, 0.6058], ["Au", "2g", 0, 0.5, 0.8683], ["As", "1d", 0, 0, 0.5]]}}, "values": {"formation_energy_eV_per_atom": -0.512, "energy_above_hull_meV_per_atom": 107, "cohesive_energy_eV_per_atom": 3.6, "band_gap_eV": 0.0, "states_at_fermi_level_per_eV_per_atom": 0.27, "unenhanced_sommerfeld_coefficient_mJ_per_K2_per_mol_of_atoms": 0.65, "density_g_per_cm3": 11.7, "volume_Å3_per_atom": 24.54, "magnetic_order": "none", "formation_energy_with_spin_orbit_eV_per_atom": -0.506, "band_gap_with_spin_orbit_eV": 0.0, "states_at_fermi_level_with_spin_orbit_per_eV_per_atom": 0.28, "dimensions_of_bonding": 3, "is_polar": false, "nearest_neighbours_Å": {"Au–As": 2.67, "Au–Au": 2.67, "Ba–Au": 3.53}, "neighbours": {"Ba": "15 Au at 3.53 to 3.77 Å and 2 As at 3.59 Å", "Au1 and Au2": "8 Au (4 at 2.79 and 4 at 3.43 Å) and 4 Ba at 3.53 Å", "Au3": "4 Au at 2.67 Å and 4 Ba at 3.59 Å", "Au4": "3 Au (2 at 2.67 and 1 at 2.71 Å), 2 As at 2.67 Å and 5 Ba (4 at 3.76 and 1 at 3.77 Å)", "Au5": "5 Au (1 at 2.71 and 4 at 2.79 Å) and 4 Ba at 3.63 Å", "As": "4 Au at 2.67 Å and 4 Ba at 3.59 Å [AsAu₄Ba₄ triangular dodecahedron]"}, "lowest_mixture_of_other_formulas": [{"formula": "BaAu5", "space_group": "P6/mmm", "share_of_atoms": 0.429, "formation_energy_eV_per_atom": -0.486, "structure_is_from": "the Materials Project"}, {"formula": "BaAuAs", "space_group": "P6_3/mmc", "share_of_atoms": 0.3, "formation_energy_eV_per_atom": -1.085, "structure_is_from": "the Materials Project"}, {"formula": "Ba2Au17", "space_group": "R-3m", "share_of_atoms": 0.271, "formation_energy_eV_per_atom": -0.313, "structure_is_from": "Alexandria"}], "energy_above_that_mixture_meV_per_atom": 107}, "notes_on_the_results": {"notes": ["No lower state came from starting with parallel spins."]}, "run_times": {"relaxation_and_ground_state": ["The learned potential PET-MAD, first guess at the structure, which DFT may not use (10 atoms): 12 s on 4 vCPUs (AMD EPYC).", "r²SCAN single point, 5 runs (10 atoms): from 10 s (128 k-points, light settings) to 21 s (384 k-points) on 4 vCPUs (AMD EPYC), summing to 82 s.", "r²SCAN relaxation (10 atoms, 192 k-points, 6 steps): 11 s on 16 vCPUs (AMD EPYC).", "r²SCAN single point with band energies (10 atoms, 192 k-points, bands at 121 k-points): 18 s on 16 vCPUs (AMD EPYC).", "r²SCAN single point with density of states (10 atoms, 72 k-points, 576-point k-mesh for the density of states): 22 s on 4 vCPUs (AMD EPYC).", "r²SCAN+SOC single point with density of states (10 atoms, 72 k-points, 576-point k-mesh for the density of states): 28 s on 16 vCPUs (AMD EPYC).", "Together these used 23 vCPU-minutes."]}}